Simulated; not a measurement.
{"formula": "LiSbO3", "space_group": "Pnna", "property": "lattice thermal conductivity", "of": {"temperature_K": 600}, "method": {"name": "the phonons' Boltzmann equation with three-phonon, four-phonon and isotope scattering, and wave-like tunnelling between branches, on forces from r²SCAN", "program": "The DFT code, phono3py 4.13 and FourPhonon 1.3, with our own scripts for the force constants", "known_error": "In our tests near 300 K, some in PBEsol, crystals that were too anharmonic for this method or had imaginary modes came out at 0.3 to 4 times the measured value."}, "notes": ["An element's sites are numbered in the order in which the structure lists them.", "Wavevectors q are in the reciprocal axes of the conventional cell.", "The values leave out spin–orbit coupling.", "The remaining notes are on the crystal's structure and ground state.", "The gap in r²SCAN is typically 20 to 30% too narrow, by our tests."], "caution": "Some of these results are doubtful; see the notes after them.", "values": {"conductivity_W_per_m_K": null}, "structure": {"cell": {"a": 5.197, "b": 4.892, "c": 8.522}, "sites": [["Li", "4c", 0.25, 0, 0.1919], ["Sb", "4c", 0.25, 0, 0.5948], ["O", "4d", 0.5915, 0.25, 0.25], ["O", "8e", 0.0752, 0.2071, 0.4192]], "relaxed_in": "r²SCAN", "starting_structure": "a measured one from the Crystallography Open Database"}, "ground_state": {"method": "r²SCAN", "program": "dft", "energy_above_hull_meV_per_atom": 0, "magnetic_order": "none"}, "notes_on_the_results": {"notes": ["The conductivity isn't settled, since at 600 K the calculated widths of its phonons are on average 9.5% of their frequencies, and we trust this perturbation theory only up to 8%. Without four-phonon scattering, whose calculated rates are unsure once they are so high, the mean width would be 4.5%. The fitted force constants give no imaginary phonon.", "The solution itself came to 2.64 W/(m K), as a mean over directions. That and the figures below may be far off, and count as no values. In our tests, crystals that were too anharmonic mostly came out at 0.4 to 0.9 times their measured conductivities, but CuI at 4 times. The force constants were fitted to the forces in 70 randomly displaced supercells, with Born charges found by perturbation theory with r²SCAN.", "By direction, the solution came to 2.52 W/(m K) along a, 2.32 along b and 3.08 along c.", "The heat capacity is 3.49 MJ/(m³ K). In displacements as large as classical thermal motion's, the cubic forces are 19% of the harmonic ones. The strongest bonds set that figure, which says little of a loosely held atom. Over all the modes, most of which carry little heat, the phonons' widths are on average 9.5% of their frequencies, and would be 4.5% without four-phonon scattering. Four-phonon collisions make 22% of the scattering of those that carry the heat.", "Half of the heat is carried by phonons below 66 cm⁻¹, and nine tenths below 274, in a spectrum that reaches 791. Half is carried by free paths of over 12 nm, in modes that hold 0.54% of the heat capacity. Half is carried by phonons that are faster than 3.2 km/s, and half by those that live longer than 3.4 ps. These medians follow whichever modes still carry the heat, so more scattering can raise them.", "By frequency, in steps of 100 cm⁻¹ from zero, the shares of the heat are 73, 15, 4, 2, 2 and 3%, with 3% above 600. By branch, counted from the lowest at each wavevector, the first 6 carry 26, 29, 17, 5, 7 and 1%, and the other 54 together 15%.", "These are the 8 modes with the largest shares of the heat on this mesh of 315 wavevectors, each with its number of equivalent wavevectors, its frequency, speed and lifetime, and their joint share: branch 2 at q = (0, 0, 1/5), ×2, 32 cm⁻¹, 3.9 km/s, 25 ps, 4.2%; branch 2 at q = (0, 1/9, 0), ×2, 30 cm⁻¹, 3.9 km/s, 25 ps, 3.9%; branch 1 at q = (0, 0, 1/5), ×2, 31 cm⁻¹, 3.9 km/s, 22 ps, 3.7%; branch 3 at q = (0, 0, 1/5), ×2, 51 cm⁻¹, 6.4 km/s, 8.4 ps, 3.6%; branch 1 at q = (0, 1/9, 1/5), ×4, 34 cm⁻¹, 3.1 km/s, 18 ps, 3.3%; branch 2 at q = (1/7, 1/9, 1/5), ×8, 57 cm⁻¹, 3.6 km/s, 6.1 ps, 2.8%; branch 1 at q = (1/7, 1/9, 0), ×4, 42 cm⁻¹, 3.5 km/s, 10 ps, 2.5%; branch 2 at q = (1/7, 0, 1/5), ×4, 46 cm⁻¹, 3.6 km/s, 8.8 ps, 2.4%. The modes nearest Γ also stand for the longer waves that the mesh misses, so their shares, and those of the lowest frequencies, depend on the mesh. The four-phonon rates are sampled at random, so the lifetime and share of a mode that is scattered mostly that way can be far off.", "It would be 25% higher without four-phonon scattering, the same with one isotope of each element, and the same by relaxation times, which treat every collision as resisting the flow. Tunnelling between modes gives 26% of it, or 0.69 W/(m K), which is left out of the shares of the heat above. Our own correction for the longest sound waves, which phono3py's mesh samples poorly, gives 13% of the conductivity. In grains of 100 nm, whose walls scatter every phonon, it is 2.26 W/(m K), or 86% as much. That includes 0.69 W/(m K) of tunnelling, which was calculated again with the walls' scattering added to the modes' widths. Of the heat in those grains, tunnelling aside, half is carried below 72 cm⁻¹ and nine tenths below 345, and the lowest three branches carry 66%. With tunnelling, the conductivity within such a grain is 2.29 W/(m K) along a, 2.00 along b and 2.51 along c. Tunnelling isn't calculated again for the mean values without four-phonon scattering and with one isotope of each element, but is held at 0.69 W/(m K).", "By the fitted force constants, the lowest optical mode at Γ is 86 cm⁻¹, moving the atoms mostly along b, with 52% of its kinetic energy on Sb and 47% on O (29% on O1 and 19% on O2); and the lowest mode of the waves that double the cell, at q = (0, 0, 1/2), is 70 cm⁻¹, with 68% of its kinetic energy on Sb and 31% on O (19% on O2 and 12% on O1). A mode can be low because its atoms are heavy, so these shares needn't show which atom is held most loosely.", "At 600 K its phonons are strongly damped. Heat then also shifts their frequencies, which is left out, and can change the value by a third or more.", "A separate calculation of its harmonic spectrum, by frozen waves, found no imaginary mode at its own wavevectors."]}, "run_times": {"this_property": ["Drawing of randomly displaced supercells: 3 s on 4 vCPUs (AMD EPYC).", "r²SCAN single point, 72 runs: from 6 s (80 atoms, 6 k-points) to 24 s (100 atoms, 2×2×2 k-mesh) on 16 vCPUs (AMD EPYC), summing to 16 min.", "r²SCAN single point, 2 runs (60 atoms, 6 k-points): 16 to 18 s each on 4 vCPUs (AMD EPYC).", "r²SCAN DFPT permittivity and Born charges with their ground state (20 atoms, 48 k-points, further k-points of its own for the field's response): 13 s on 16 vCPUs (AMD EPYC).", "phono3py and FourPhonon, phonon Boltzmann transport with three-phonon scattering and randomly sampled four-phonon processes, after a fit of force constants to given forces (20 atoms, 315 three-phonon q-points): 4.3 min on 16 vCPUs (Intel Xeon).", "Together these used 5.5 vCPU-hours."]}}